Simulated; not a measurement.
{"material": "YIn on In₂AsP(001)", "family": "metallic compounds on III–V and II–VI semiconductors", "design": {"semiconductor": "In2AsP", "face": "(001)", "contact": "YIn"}, "name": "YIn on In₂AsP(001)", "semiconductor": "In2AsP", "semiconductor_face": "(001)", "contact": "YIn", "contact_structure": "relaxed from COD 1539397", "contact_space_group": "Pm-3m", "spin": "none, so any magnetic order is left out", "terminating_element": null, "segregated_element": null, "method": "Periodic cells of alternating semiconductor and contact, each with two interfaces and its own orientation of the contact, which takes the strain. The learned potential PET-MAD chose each cell's endings and arrangement. Our DFT code then relaxed all but the semiconductor's middle in r²SCAN (PAW, 480 eV). A barrier joins r²SCAN's Fermi level to the bulk's HSE06 band edges through the electrostatic potential in that middle, with spin–orbit coupling in the valence edge. It and the interface energy are means of the cell's two interfaces. The interface energy is against the bulk semiconductor and the strained contact, whose strain energy is the learned potential's, at the chemical potentials given, which are in the middle of any range that is left free, and against the pure element for any added atoms. That with no reservoir has each cell at the potentials that favour it least, of those that the two crystals allow with the difference between the two mixed elements held as given. A relaxation has settled once its forces are under 0.12 eV/Å and the next step promises under 0.03 eV, or once they are under 0.35 eV/Å and two steps have gained under 0.03 eV.", "check_against_measurements": {"summary": "This method failed its comparison with measurements on such contacts. Against 47 published barriers of cleanly laid contacts on III–V crystals, nearly all pure metals and two on an antimony-covered face, it was 0.30 eV off (root mean square), and 0.19 eV too low on average. The difference between two contacts on one crystal was 0.22 eV off, which is worse than the 0.17 eV of predicting none, though the difference between two semiconductors under one metal did beat that. These compounds, the ordered alloys and interface energies are unchecked. So these values are this method's, and aren't known to be a real contact's.", "properties": {}}, "notes": ["arsenic's chemical potential is against its layers as r²SCAN relaxed them, which lie much further apart than in grey arsenic", "every interface is clean and at 0 K; the search lets the outer 3 to 4 Å of each crystal mix, which for a reactive metal can take up most or all of the contact, as that may be only 11 Å thick", "the search is short and can miss the lowest arrangement, and the barriers have no image lowering or band bending", "the k-mesh is shifted to leave out the zone's centre, so states at a band's very edge aren't sampled; a negative barrier means that the Fermi level lies in the band, and its size is rough", "VASP supplied the band edges' small steps from the k-mesh to the true extrema, and the spin–orbit shift", "the two mixed elements' chemical potentials differ as the energies of formation of InAs and InP do, or as nearly as the contact allows", "In₂AsP is an ordered crystal, which stands for the alloy with equal parts"], "caution": "Some of these results are doubtful; see the notes after them.", "electron_barrier_eV": -0.44, "hole_barrier_eV": 1.19, "hse06_band_gap_eV": 0.75, "interface_energy_J_per_m2": -1.15, "interface_energy_with_no_reservoir_J_per_m2": -0.65, "values_are": "means over the cells", "cells_without_a_result": 0, "barrier_standard_error_eV": 0.14, "barrier_standard_error_is": "from the 0.14 eV by which such a contact's cells usually scatter", "chemical_potentials_against_the_elements_eV": {"In": -0.37, "As": -0.39, "P": -0.37, "Y": -0.87}, "cells": [{"contact_face": "(100)", "contact_strains_percent": [1.2, 1.2], "area_angstrom2": 72.2, "formula": "As21In51P22Y20", "electron_barrier_eV": -0.44, "hole_barrier_eV": 1.19, "interface_energy_J_per_m2": -1.15, "k_mesh": [4, 4, 1], "largest_force_eV_per_angstrom": 0.061, "relaxation_settled": true, "thickest_mixed_layer_angstrom": 4.0, "contact_atoms": 35, "contact_atoms_over_3.6_angstrom_from_the_semiconductors": 13, "structure_from_the_learned_potential": {"lattice_angstrom": [[8.495, 0.0, 0.0], [0.0, 8.496, 0.0], [2.559, -0.899, 41.709]], "species": ["In", "In", "In", "In", "In", "Y", "Y", "Y", "Y", "P", "P", "P", "P", "P", "Y", "In", "In", "In", "In", "As", "As", "As", "As", "In", "In", "In", "In", "P", "P", "P", "P", "In", "In", "In", "In", "As", "As", "As", "As", "In", "In", "In", "In", "P", "P", "P", "P", "In", "In", "In", "In", "As", "As", "As", "As", "In", "In", "In", "In", "P", "P", "P", "P", "In", "In", "In", "In", "As", "As", "As", "As", "In", "In", "In", "In", "P", "P", "P", "P", "In", "In", "In", "In", "Y", "As", "As", "As", "As", "As", "Y", "Y", "Y", "Y", "In", "In", "P", "In", "In", "In", "Y", "Y", "Y", "Y", "Y", "In", "In", "In", "In", "In", "Y", "Y", "Y", "Y", "Y"], "cartesian_positions_angstrom": [[6.406, 2.153, -16.997], [2.932, 0.175, -16.974], [1.248, 4.004, -16.995], [4.45, 5.603, -16.937], [8.286, 7.195, -16.905], [0.46, 1.364, -14.904], [3.786, 2.922, -14.966], [5.575, 8.03, -14.886], [7.161, 4.759, -14.856], [6.364, 2.147, -14.393], [2.981, 0.313, -14.282], [1.267, 3.983, -14.287], [8.145, 7.301, -14.046], [4.58, 5.491, -14.063], [2.121, 6.394, -13.141], [0.18, 3.24, -12.003], [4.079, 1.035, -12.005], [8.312, 0.382, -11.855], [4.431, 3.893, -11.886], [2.088, 8.393, -10.564], [2.172, 4.359, -10.56], [6.126, 0.024, -10.54], [6.612, 4.237, -10.55], [6.369, 6.377, -8.983], [6.37, 2.132, -8.931], [2.124, 6.378, -8.874], [2.124, 2.131, -8.959], [8.495, 6.372, -7.501], [8.495, 2.124, -7.501], [4.247, 6.372, -7.501], [4.247, 2.124, -7.501], [0.0, 0.0, -6.048], [8.495, 4.248, -6.048], [4.247, 0.0, -6.048], [4.247, 4.248, -6.048], [6.371, 8.496, -4.501], [6.371, 4.248, -4.501], [2.124, 8.496, -4.501], [2.124, 4.248, -4.501], [6.371, 6.372, -2.952], [6.371, 2.124, -2.952], [2.124, 6.372, -2.952], [2.124, 2.124, -2.952], [8.495, 6.372, -1.5], [8.495, 2.124, -1.5], [4.247, 6.372, -1.5], [4.247, 2.124, -1.5], [0.0, 0.0, -0.047], [8.495, 4.248, -0.047], [4.247, 0.0, -0.047], [4.247, 4.248, -0.047], [6.371, 8.496, 1.5], [6.371, 4.248, 1.5], [2.124, 8.496, 1.5], [2.124, 4.248, 1.5], [6.371, 6.372, 3.048], [6.371, 2.124, 3.048], [2.124, 6.372, 3.048], [2.124, 2.124, 3.048], [8.495, 6.372, 4.501], [8.495, 2.124, 4.501], [4.247, 6.372, 4.501], [4.247, 2.124, 4.501], [0.0, 0.0, 5.954], [8.495, 4.248, 5.954], [4.247, 0.0, 5.954], [4.247, 4.248, 5.954], [6.371, 8.496, 7.501], [6.371, 4.248, 7.501], [2.124, 8.496, 7.501], [2.124, 4.248, 7.501], [6.364, 6.372, 9.088], [6.366, 2.125, 8.981], [2.122, 6.372, 9.012], [2.118, 2.124, 9.039], [4.215, 6.188, 10.543], [0.024, 6.539, 10.534], [8.395, 2.141, 10.572], [4.338, 2.086, 10.573], [0.458, 4.385, 11.787], [3.78, 8.343, 11.796], [3.309, 4.126, 11.909], [0.928, 0.096, 11.911], [6.371, 2.113, 12.935], [7.288, 4.57, 13.952], [5.448, 8.16, 13.957], [4.0, 2.957, 14.292], [0.248, 1.264, 14.295], [2.118, 6.364, 14.436], [1.366, 3.768, 14.985], [2.881, 0.457, 15.006], [4.76, 5.58, 14.928], [7.967, 7.138, 14.953], [7.291, 3.999, 17.031], [5.521, 0.356, 17.01], [6.32, 6.393, 17.011], [3.96, 3.014, 17.175], [0.271, 1.216, 17.16], [2.091, 6.349, 17.162], [2.905, 0.394, 18.943], [7.97, 7.265, 18.959], [4.703, 5.493, 18.961], [1.353, 3.774, 18.966], [6.391, 2.177, 19.404], [5.455, 8.041, 20.915], [2.018, 6.376, 20.982], [7.361, 4.77, 20.925], [3.666, 2.833, 21.01], [0.564, 1.282, 21.022], [3.043, 0.338, 22.99], [8.057, 7.246, 22.951], [4.665, 5.404, 22.651], [1.206, 3.874, 22.995], [6.351, 2.088, 22.972]]}, "structure_relaxed_in_r2scan": {"lattice_angstrom": [[8.495, 0.0, 0.0], [0.0, 8.496, 0.0], [2.542, -0.873, 41.668]], "species": ["In", "In", "In", "In", "In", "Y", "Y", "Y", "Y", "P", "P", "P", "P", "P", "Y", "In", "In", "In", "In", "As", "As", "As", "As", "In", "In", "In", "In", "P", "P", "P", "P", "In", "In", "In", "In", "As", "As", "As", "As", "In", "In", "In", "In", "P", "P", "P", "P", "In", "In", "In", "In", "As", "As", "As", "As", "In", "In", "In", "In", "P", "P", "P", "P", "In", "In", "In", "In", "As", "As", "As", "As", "In", "In", "In", "In", "P", "P", "P", "P", "In", "In", "In", "In", "Y", "As", "As", "As", "As", "As", "Y", "Y", "Y", "Y", "In", "In", "P", "In", "In", "In", "Y", "Y", "Y", "Y", "Y", "In", "In", "In", "In", "In", "Y", "Y", "Y", "Y", "Y"], "cartesian_positions_angstrom": [[6.408, 2.154, -17.021], [2.94, 0.205, -17.033], [1.253, 3.963, -17.045], [4.472, 5.611, -17.014], [8.245, 7.189, -17.017], [0.453, 1.332, -14.948], [3.794, 2.956, -14.976], [5.575, 8.04, -14.936], [7.161, 4.76, -14.917], [6.369, 2.152, -14.372], [3.012, 0.335, -14.289], [1.238, 3.959, -14.291], [8.128, 7.307, -14.048], [4.6, 5.481, -14.061], [2.121, 6.396, -13.212], [0.164, 3.183, -12.025], [4.082, 1.085, -12.015], [8.307, 0.343, -11.869], [4.438, 3.926, -11.888], [2.101, 8.407, -10.547], [2.149, 4.334, -10.55], [6.104, 0.02, -10.54], [6.636, 4.243, -10.544], [6.371, 6.378, -9.003], [6.371, 2.132, -8.963], [2.123, 6.37, -8.902], [2.124, 2.125, -8.976], [8.495, 6.372, -7.501], [8.495, 2.124, -7.501], [4.247, 6.372, -7.501], [4.247, 2.124, -7.501], [0.0, 0.0, -6.048], [8.495, 4.248, -6.048], [4.247, 0.0, -6.048], [4.247, 4.248, -6.048], [6.371, 8.496, -4.501], [6.371, 4.248, -4.501], [2.124, 8.496, -4.501], [2.124, 4.248, -4.501], [6.371, 6.372, -2.952], [6.371, 2.124, -2.952], [2.124, 6.372, -2.952], [2.124, 2.124, -2.952], [8.495, 6.372, -1.5], [8.495, 2.124, -1.5], [4.247, 6.372, -1.5], [4.247, 2.124, -1.5], [0.0, 0.0, -0.047], [8.495, 4.248, -0.047], [4.247, 0.0, -0.047], [4.247, 4.248, -0.047], [6.371, 8.496, 1.5], [6.371, 4.248, 1.5], [2.124, 8.496, 1.5], [2.124, 4.248, 1.5], [6.371, 6.372, 3.048], [6.371, 2.124, 3.048], [2.124, 6.372, 3.048], [2.124, 2.124, 3.048], [8.495, 6.372, 4.501], [8.495, 2.124, 4.501], [4.247, 6.372, 4.501], [4.247, 2.124, 4.501], [0.0, 0.0, 5.954], [8.495, 4.248, 5.954], [4.247, 0.0, 5.954], [4.247, 4.248, 5.954], [6.371, 8.496, 7.501], [6.371, 4.248, 7.501], [2.124, 8.496, 7.501], [2.124, 4.248, 7.501], [6.368, 6.371, 9.114], [6.372, 2.124, 9.012], [2.119, 6.371, 9.04], [2.12, 2.123, 9.068], [4.214, 6.17, 10.527], [0.026, 6.559, 10.532], [8.417, 2.141, 10.565], [4.32, 2.091, 10.551], [0.447, 4.4, 11.814], [3.803, 8.332, 11.806], [3.288, 4.13, 11.933], [0.966, 0.094, 11.945], [6.379, 2.11, 12.975], [7.297, 4.574, 13.968], [5.447, 8.141, 13.944], [3.971, 2.976, 14.293], [0.287, 1.248, 14.311], [2.116, 6.364, 14.377], [1.35, 3.77, 15.056], [2.923, 0.446, 15.063], [4.755, 5.569, 14.988], [7.974, 7.151, 14.992], [7.275, 3.98, 17.11], [5.556, 0.346, 17.12], [6.344, 6.388, 17.017], [3.965, 2.997, 17.231], [0.311, 1.23, 17.245], [2.101, 6.347, 17.152], [2.899, 0.375, 18.949], [7.996, 7.237, 18.976], [4.694, 5.51, 18.947], [1.374, 3.812, 18.968], [6.387, 2.181, 19.436], [5.466, 8.046, 20.924], [2.045, 6.379, 20.953], [7.324, 4.751, 20.949], [3.686, 2.856, 20.972], [0.528, 1.282, 21.001], [3.022, 0.378, 22.926], [8.046, 7.261, 22.91], [4.657, 5.425, 22.591], [1.223, 3.857, 22.935], [6.343, 2.103, 22.966]]}}], "notes_on_the_results": {"notes": ["at electron barriers under 0.10 eV the Fermi level is inside r²SCAN's own conduction band, whose electrons may hold the barrier up", "in its cell the two crystals have mixed, so the interface isn't abrupt: the barrier there is that of the mixed layer found, and not of the contact's own crystal and face, and the interface energy includes the heat of that reaction, as far as this thin cell and short search let it go", "the search could add or remove atoms at the chemical potentials given, as if from a reservoir, and the interface energy includes what that gained; had the two crystals been their only source, with pure elements left over or the alloy's proportions shifted, the same cells would give −0.65 J/m², or less if those elements reacted in turn", "along (001) this ordered alloy is a stack of pure planes, and the search tried only three of each face's four endings, so which parent compound's layer meets the contact, and a surplus of up to a plane, may come from that limit or from only a slight preference"]}, "run_times": ["structure search with the learned potential PET-MAD (114 atoms): 521 s on 16 vCPUs (AMD EPYC).", "r²SCAN relaxation in our DFT code (114 atoms): 131 s on 16 vCPUs (Intel Xeon).", "r²SCAN single point in our DFT code (114 atoms): 1,027 s on 16 vCPUs (Intel Xeon)."]}